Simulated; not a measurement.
{"formula": "InSnF4", "space_group": "P-1", "property": "Bader charges", "method": {"name": "r²SCAN, with Bader's analysis of the density", "program": "our DFT code", "known_error": "In our tests on over 100 crystals, our DFT code's and VASP's mean charges of an element differed by 0.01 e in the median, and by about 0.3 e at most, in perchlorates, where our DFT code's match a calculation with all the electrons."}, "notes": ["Sites are numbered by element in the order of the structure's list, and are given only where an element's atoms differ by 0.05 e or more.", "A Bader charge is not an oxidation state: in a salt it's usually smaller, and in an alloy it also counts how the atoms share the space.", "Our own script averages the atoms' charges, and gives any maximum of the density on a bond between two like atoms of a non-metal or metalloid to those atoms.", "The values leave out spin–orbit coupling.", "The remaining notes are on the crystal's structure and ground state.", "The gap of a halide in r²SCAN is typically 25 to 35% too narrow, by our tests."], "values": {"mean_charges_e": {"In": 0.91, "Sn": 2.26, "F": -0.79}, "charges_of_unlike_sites_e": {"Sn1": 2.82, "Sn2": 1.7}, "mean_basin_volumes_Å3": {"In": 30.9, "Sn": 14.9, "F": 16.1}}, "structure": {"cell": {"a": 5.456, "b": 6.202, "c": 7.318, "alpha": 108.04, "beta": 109.9, "gamma": 89.62}, "sites": [["In", "2i", 0.2447, 0.7127, 0.499], ["Sn", "1a", 0, 0, 0], ["Sn", "1e", 0.5, 0.5, 0], ["F", "2i", 0.023, 0.9467, 0.7265], ["F", "2i", 0.1803, 0.4693, 0.6807], ["F", "2i", 0.1921, 0.3083, 0.0917], ["F", "2i", 0.3374, 0.8709, 0.0871]], "relaxed_in": "r²SCAN", "starting_structure": "a calculated one from the Alexandria database"}, "ground_state": {"method": "r²SCAN", "program": "our DFT code", "energy_above_hull_meV_per_atom": 139, "magnetic_order": "none"}, "run_times": {"this_property": ["Our DFT code, r²SCAN single point with Bader charges (12 atoms, 180 k-points): 12 s on 16 vCPUs (Intel Xeon)."]}}